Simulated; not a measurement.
{"formula": "TaRh4In3", "space_group": "P4/mmm", "property": "Bader charges", "method": {"name": "r²SCAN, with Bader's analysis of the density", "program": "our DFT code", "known_error": "In our tests on over 100 crystals, our DFT code's and VASP's mean charges of an element differed by 0.01 e in the median, and by about 0.3 e at most, in perchlorates, where our DFT code's match a calculation with all the electrons."}, "notes": ["Sites are numbered by element in the order of the structure's list, and are given only where an element's atoms differ by 0.05 e or more.", "A Bader charge is not an oxidation state: in a salt it's usually smaller, and in an alloy it also counts how the atoms share the space.", "Our own script averages the atoms' charges, and gives any maximum of the density on a bond between two like atoms of a non-metal or metalloid to those atoms.", "Electrons between the atoms, as in an electride, count as an atom's unless the density has a maximum there.", "The values leave out spin–orbit coupling."], "values": {"mean_charges_e": {"Ta": 1.35, "Rh": -0.82, "In": 0.64}, "charges_of_unlike_sites_e": {"Rh1": -0.95, "Rh2": -0.68, "In1": 0.68, "In2": 0.62}, "mean_basin_volumes_Å3": {"Ta": 13.4, "Rh": 18.0, "In": 15.1}}, "structure": {"cell": {"a": 3.04, "c": 14.136}, "sites": [["Ta", "1a", 0, 0, 0], ["Rh", "2h", 0.5, 0.5, 0.1193], ["Rh", "2h", 0.5, 0.5, 0.3763], ["In", "1b", 0, 0, 0.5], ["In", "2g", 0, 0, 0.2518]], "relaxed_in": "r²SCAN", "starting_structure": "a calculated one from the Alexandria database"}, "ground_state": {"method": "r²SCAN", "program": "our DFT code", "energy_above_hull_meV_per_atom": 28, "magnetic_order": "none"}, "run_times": {"this_property": ["Our DFT code, r²SCAN single point with Bader charges (8 atoms, 676 k-points): 18 s on 4 vCPUs (AMD EPYC)."]}}